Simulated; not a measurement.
{"stack_from_the_bottom_up": "Mo(110) | Al-terminated CuAl2(110)", "subject": "The electrical resistance and the adhesion of a clean, sharp join of two conductors, as at the floor of a via in a chip's wiring.", "series": ["Sharp joins of CuAl2 and Mo (what changes is their faces or their orientation, and with those the strains of the match)", "Sharp joins with Mo(110) (what changes is the other conductor, and with it the match of the lattices)", "Sharp joins with Al-terminated CuAl2(110) (what changes is the other conductor, and with it the match of the lattices)"], "method": {"structure": "Plane-wave PAW r²SCAN in our DFT code, at 0 K, with a smooth cutoff centred on 450 eV and no spin–orbit coupling. The slab has 128 atoms and 79 Å², with vacuum beyond it and a dipole correction. Its crystals share one plane lattice, at which each bulk was relaxed along the normal. Each lead's outer planes keep that bulk's spacing, and the upper ones move as one block. The rest was relaxed with 12 k-points in the plane and 0.2 eV of Gaussian smearing, without spin.", "search": "The learned potentials PET-MAD-XS and PET-MAD proposed forms, in 900 relaxations and short anneals. Those varied each crystal's translation and twin, and the number of each lead's atoms at its face (by whole formula units), which come from or go to its bulk. The first, independent searches ended 0.00 and 0.55 J/m² over PET-MAD's lowest, and others went on from their forms, so a lower one may well exist. r²SCAN relaxed 5 forms, and a further search followed. It held a compound lead's face at a fixed, higher count of atoms, in 5 separate runs on the same potentials, with 510 relaxations and anneals in all. Added atoms could reach further out by their own volume, but forms whose first layers mixed were set aside. Searches like the first, with that room, went on from its lowest forms for 360 more. r²SCAN relaxed 18 new forms, and the lowest of all is given. The faces, their terminations and orientation, and the repeat were chosen, and not searched. The interfaces were kept sharp, so mixing and reaction weren't tried.", "resistance": "Landauer transmission at zero bias between two semi-infinite perfect crystals, from plane-wave PAW DFT in our DFT code, in r²SCAN, PBEsol and LAK (the meta-GGA of Lebeda, Aschebrock and Kümmel), all on one structure. The junction's potential comes from a slab of 243 atoms, with about 15 Å or more of each crystal, k-points that span 38 Å or more, a Gaussian smearing of 0.1 eV and no search for lower electronic states. Each crystal's potential comes from a bulk run of its own. The plane waves fade out smoothly around 450 eV in r²SCAN, 360 eV in PBEsol and 570 eV in LAK. The conductance per area, G, is averaged over the electrons' energies at 300 K, with the atoms at rest, and is summed over 62 inequivalent k-points in r²SCAN, on a fixed mesh of 12×10. With G₁ and G₂ the perfect crystals' ballistic conductances, the specific resistance is 1/G − (1/G₁ + 1/G₂)/2, a formula that takes the arriving electrons' directions to be randomised. 1 fΩ m² is 10⁻¹⁵ Ω m².", "adhesion": "The work of adhesion parts two materials. A bare lead is left with a perfect, pure face, for which any atoms come from or go to its bulk. Each half keeps the stack's plane lattice, and was shaken and relaxed by r²SCAN, with no search for reconstructions. The energies are single points with 22 k-points and 0.15 eV of smearing, extrapolated to none, each with a search for lower electronic states, which tries other magnetic orders in r²SCAN only. PBEsol and RPBE use r²SCAN's structures, scaled evenly to their own mean volume of the two leads."}, "checks_and_errors": {"resistance": "This method missed its lab check. On sharp joins of 27 pairs of elemental metals, the main method differed from the resistances measured in cold, mostly sputtered multilayers by a factor of 1.8 on average, with 16 too high, and several off by over threefold. A magnet counted by a quarter of the sum of its two spins' resistances. Without the 4 pairs that mix most in those samples the mean factor was 1.6. Where two pairs' measurements differ by over 75%, it ordered them rightly 83% of the time. Through a layer of h-BN it was many orders of magnitude under the one measurement, whose transferred sheet may not have been in clean contact. We found no usable measurement for a conducting liner, a residue or a compound's join. As a second code, SIESTA with TBtrans repeated 88 of our smaller junctions in PBEsol, on the same structures and by the same formula. Of those, 53 had a liner or residue, and 81 were drawn at random. It gave no result on 2 more. It hadn't finished 2 more. Our DFT code's whole resistance differed from SIESTA's by a median 1.9%, and by at most 17%.", "adhesion": "Works of adhesion missed our lab check, on 12 similar pairs, nearly all with Cu. Clean cells at 0 K differed from the measurements, most of which were made hot, by 99% of their size on average (10 too high).", "our_tests_of_these_stacks": "In 12 stacks, longer leads with refined k-points moved the resistance by under 4%, but by 9% through graphene. In eight, denser k-points moved the work by under 1%. Relaxing 4 Å more of each lead moved the work by up to 3%, and the resistance by up to 4% in six joins and by 5, 9 and 21% through three crystalline films. In 12 joins drawn at random, a search of twice the effort from another seed found a form over 0.01 J/m² lower once, by 0.02 J/m². Another orientation can change both values far more. ", "limits": "A real join is often rough, mixed or contaminated. A small repeat has no widely spaced misfit dislocations, and fixes the crystals' orientation and strain."}, "layers_in_r²SCAN": {"lower Mo": {"crystal": "bcc", "surface_cells": 11, "principal_strains_in_the_plane_percent": [2.6, 0.1], "strain_along_the_normal_percent": -1.3}, "upper CuAl2": {"crystal": "θ phase", "surface_cells": 4, "principal_strains_in_the_plane_percent": [-0.2, -2.5], "strain_along_the_normal_percent": 1.0, "least_angle_between_its_closest_rows_and_those_of_the_crystal_below_deg": 13}, "atoms_added_to_the_lower_and_the_upper_lead's_perfect_face": [0, 9]}, "resistance": {"by_method": {"r²SCAN": {"specific_resistance_fOhm_m2": 2.19, "conductance_per_fOhm_m2": 0.3119, "perfect_crystal's_ballistic_conductance_per_fOhm_m2": {"lower Mo": 1.14, "upper CuAl2": 0.867}, "percent_of_channels_reflected": {"lower Mo": 72.5, "upper CuAl2": 64.0}, "percent_that_must_reflect_for_want_of_a_channel_at_the_same_wavevector_of_this_cell": {"lower Mo": 27.0, "upper CuAl2": 4.0}, "change_in_the_resistance_on_every_other_k_point_percent": -3.3}, "PBEsol": {"specific_resistance_fOhm_m2": 2.06, "conductance_per_fOhm_m2": 0.3282, "perfect_crystal's_ballistic_conductance_per_fOhm_m2": {"lower Mo": 1.17, "upper CuAl2": 0.891}, "percent_of_channels_reflected": {"lower Mo": 72.1, "upper CuAl2": 63.2}, "percent_that_must_reflect_for_want_of_a_channel_at_the_same_wavevector_of_this_cell": {"lower Mo": 27.0, "upper CuAl2": 4.0}, "change_in_the_resistance_on_every_other_k_point_percent": -3.0}, "LAK": {"specific_resistance_fOhm_m2": 2.33, "conductance_per_fOhm_m2": 0.2968, "perfect_crystal's_ballistic_conductance_per_fOhm_m2": {"lower Mo": 1.09, "upper CuAl2": 0.857}, "percent_of_channels_reflected": {"lower Mo": 72.7, "upper CuAl2": 65.4}, "percent_that_must_reflect_for_want_of_a_channel_at_the_same_wavevector_of_this_cell": {"lower Mo": 25.0, "upper CuAl2": 5.0}, "change_in_the_resistance_on_every_other_k_point_percent": -3.5}}, "range_across_methods_as_percent_of_their_mean": 12.2, "what_it_adds_to_a_via_of_10_by_10_nm_in_r²SCAN_ohm": 21.9, "specific_resistance_if_the_join_scattered_every_electron_at_random_from_r²SCAN's_leads_fOhm_m2": 1.02}, "adhesion": {"lower Mo | upper CuAl2": {"work_of_adhesion_J_m2": {"r²SCAN": 3.8, "PBEsol": 3.93, "RPBE": 3.19}, "work_functions_of_the_parted_faces_in_r²SCAN_eV": {"lower half": 4.45, "upper half": 4.33}}}, "other_low_forms": [{"r²SCAN_energy_over_the_given_form_J_m2": 0.029, "r²SCAN_specific_resistance_fOhm_m2": 2.21, "doubts": ["Some of these results are doubtful; see the notes after them."], "notes_on_the_results": {"doubts": ["In r²SCAN: a crystal's potential in the slab strays from its bulk's by over 0.15 eV somewhere, so the slab may be too short."]}}], "with_copper_for_comparison": {"Cu(111) | Mo(110)": {"specific_resistance_fOhm_m2": {"r²SCAN": 1.46, "PBEsol": 1.39, "LAK": 1.53}, "work_of_adhesion_J_m2": {"r²SCAN": 3.58, "PBEsol": 3.82, "RPBE": 2.85}}, "Cu(111) | Al-terminated CuAl2(110)": {"work_of_adhesion_J_m2": {"r²SCAN": 2.43, "PBEsol": 2.59, "RPBE": 1.79}}}, "bonds_and_charges_in_r²SCAN": {"lower Mo | upper CuAl2": {"spacing_of_the_two_first_layers_A": 2.16, "their_ranges_of_heights_A": [0.2, 0.46], "pairs_of_the_two_materials": {"Mo-Al": {"shortest_A": 2.59, "within_3.19_A": {"per_nm2": 40.3, "mean_A": 2.79}}, "Mo-Cu": {"shortest_A": 2.7, "within_3.32_A": {"per_nm2": 3.8, "mean_A": 2.87}}}, "atoms_at_the_interface": {"lower Mo": {"Mo": {"atoms": 11, "mean_bader_charge_e": -0.41}}, "upper CuAl2": {"Al": {"atoms": 10, "mean_bader_charge_e": 1.02}, "Cu": {"atoms": 1, "mean_bader_charge_e": -0.75}}}}, "the leads' deeper relaxed planes": {"lower Mo": {"Mo": {"atoms": 22, "mean_bader_charge_e": 0.02}}, "upper CuAl2": {"Al": {"atoms": 16, "mean_bader_charge_e": 1.11}, "Cu": {"atoms": 8, "mean_bader_charge_e": -2.21}}}, "net_bader_charge_e_per_nm2": {"lower Mo": -5.3, "upper CuAl2": 5.3}}, "notes": ["The given form has 9 atoms added to the upper CuAl2's perfect face. That takes diffusion, so a real interface needn't reach it. ", "The upper CuAl2 is Al-terminated as cut and when bare, but here its first layer is 10 Al + 1 Cu.", "In r²SCAN, PBEsol and LAK: a crystal's potential in the slab strays from its bulk's by over 0.15 eV somewhere, so the slab may be too short.", "The first layer of a lead with added atoms, whose spacing is given, ends at the widest gap in height that begins within 1 Å of its outermost atom."], "structure": {"about": "The relaxed slab. Its first 22 atoms and its next 28 are perfect crystal, which the lower and the upper lead continue.", "cell_A": [[8.2715, 0.0, 0.0], [0.3908, 9.5909, 0.0], [0.0, 0.0, 36.0]], "atoms_A": [["Mo", 6.087, 1.744, 8.699], ["Mo", 6.945, 4.359, 8.699], ["Mo", 7.804, 6.975, 8.699], ["Mo", 0.0, 0.0, 8.699], ["Mo", 0.859, 2.616, 8.699], ["Mo", 1.717, 5.231, 8.699], ["Mo", 2.576, 7.847, 8.699], ["Mo", 3.043, 0.872, 8.699], ["Mo", 3.902, 3.488, 8.699], ["Mo", 4.76, 6.103, 8.699], ["Mo", 5.619, 8.719, 8.699], ["Mo", 7.608, 2.18, 6.5], ["Mo", 0.195, 4.795, 6.5], ["Mo", 1.054, 7.411, 6.5], ["Mo", 1.522, 0.436, 6.5], ["Mo", 2.38, 3.052, 6.5], ["Mo", 3.239, 5.667, 6.5], ["Mo", 4.097, 8.283, 6.5], ["Mo", 4.565, 1.308, 6.5], ["Mo", 5.424, 3.924, 6.5], ["Mo", 6.282, 6.539, 6.5], ["Mo", 7.141, 9.155, 6.5], ["Al", 6.158, 4.906, 24.484], ["Al", 5.963, 0.11, 24.484], ["Al", 1.925, 2.508, 24.484], ["Al", 2.12, 7.304, 24.484], ["Al", 0.621, 4.844, 25.832], ["Al", 0.425, 0.049, 25.832], ["Al", 4.659, 2.446, 25.832], ["Al", 4.854, 7.242, 25.832], ["Al", 7.463, 2.57, 25.832], ["Al", 7.658, 7.365, 25.832], ["Al", 3.229, 0.172, 25.832], ["Al", 3.425, 4.967, 25.832], ["Al", 1.925, 2.508, 27.18], ["Al", 2.12, 7.304, 27.18], ["Al", 5.963, 0.11, 27.18], ["Al", 6.158, 4.906, 27.18], ["Cu", 1.827, 0.11, 27.981], ["Cu", 2.023, 4.906, 27.981], ["Cu", 6.256, 7.304, 27.981], ["Cu", 6.061, 2.508, 27.981], ["Cu", 8.08, 1.309, 27.968], ["Cu", 8.275, 6.105, 27.968], ["Cu", 4.237, 8.502, 27.968], ["Cu", 4.042, 3.707, 27.968], ["Al", 8.177, 3.707, 28.769], ["Al", 8.373, 8.502, 28.769], ["Al", 3.944, 1.309, 28.769], ["Al", 4.139, 6.105, 28.769], ["Mo", 3.048, 0.887, 13.082], ["Mo", 3.905, 3.49, 13.13], ["Mo", 4.762, 6.081, 13.103], ["Mo", 5.629, 8.712, 13.074], ["Mo", 6.092, 1.75, 13.099], ["Mo", 6.935, 4.356, 13.135], ["Mo", 7.795, 6.96, 13.102], ["Mo", 0.006, -0.003, 13.077], ["Mo", 0.867, 2.636, 13.111], ["Mo", 1.703, 5.225, 13.115], ["Mo", 2.577, 7.833, 13.067], ["Mo", 4.568, 1.314, 10.903], ["Mo", 5.425, 3.92, 10.912], ["Mo", 6.282, 6.531, 10.91], ["Mo", 7.145, 9.154, 10.902], ["Mo", 7.609, 2.185, 10.91], ["Mo", 0.192, 4.795, 10.916], ["Mo", 1.051, 7.403, 10.901], ["Mo", 1.523, 0.442, 10.903], ["Mo", 2.38, 3.059, 10.912], ["Mo", 3.239, 5.656, 10.906], ["Mo", 4.099, 8.28, 10.899], ["Al", 8.356, 8.492, 20.135], ["Al", 5.517, 8.784, 17.283], ["Cu", 4.512, 6.411, 17.555], ["Cu", 4.26, 8.453, 19.399], ["Cu", 2.021, 2.481, 19.387], ["Cu", 7.98, 1.487, 19.379], ["Cu", 6.298, 7.212, 19.295], ["Cu", 1.754, 0.06, 19.339], ["Cu", 2.234, 4.795, 19.589], ["Al", 4.475, 5.705, 20.043], ["Al", 3.936, 1.308, 20.236], ["Al", 8.141, 3.754, 20.225], ["Al", 6.932, 6.099, 21.529], ["Al", 6.645, 1.375, 21.535], ["Al", 2.685, 3.594, 21.644], ["Al", 2.862, 8.472, 21.564], ["Al", 5.482, 3.824, 21.736], ["Al", 5.661, 8.563, 21.524], ["Al", 1.138, 1.304, 21.522], ["Al", 1.422, 6.104, 21.614], ["Al", 8.171, 3.72, 22.908], ["Al", 8.365, 8.5, 22.851], ["Al", 3.952, 1.309, 22.932], ["Al", 4.145, 6.096, 22.861], ["Cu", 8.081, 1.297, 23.691], ["Cu", 8.272, 6.123, 23.723], ["Cu", 4.239, 8.493, 23.698], ["Cu", 4.038, 3.706, 23.749], ["Cu", 6.074, 2.495, 23.732], ["Cu", 6.255, 7.317, 23.673], ["Cu", 1.828, 0.105, 23.672], ["Cu", 2.014, 4.907, 23.705], ["Cu", 5.947, 0.221, 19.374], ["Al", 6.058, 1.856, 17.369], ["Cu", 5.799, 2.916, 19.512], ["Al", 2.975, 1.167, 17.396], ["Al", 2.626, 8.151, 17.301], ["Mo", 4.568, 1.309, 15.27], ["Mo", 6.232, 6.529, 15.298], ["Mo", 2.381, 3.095, 15.345], ["Mo", 1.072, 7.423, 15.255], ["Mo", 5.409, 3.921, 15.356], ["Mo", 7.156, 9.15, 15.259], ["Mo", 8.394, 4.816, 15.367], ["Mo", 4.101, 8.282, 15.166], ["Mo", 7.623, 2.166, 15.252], ["Mo", 3.256, 5.664, 15.281], ["Mo", 1.557, 0.456, 15.208], ["Al", 7.8, 7.226, 17.323], ["Al", 0.033, 0.229, 17.326], ["Cu", 2.246, 7.169, 19.522], ["Al", 1.688, 5.581, 17.38], ["Cu", 8.36, 6.007, 19.398], ["Al", 0.624, 2.973, 17.432], ["Al", 6.606, 4.792, 17.748], ["Al", 3.851, 3.8, 17.698]]}, "run_times": ["r²SCAN relaxation of a bulk crystal, in our DFT code (1 atoms): 4 s on 8 vCPUs (AMD EPYC).", "r²SCAN relaxation of a bulk crystal, in our DFT code (6 atoms): 8 s on 16 vCPUs (AMD EPYC).", "r²SCAN relaxation of the bulk crystals on their common plane lattice, in our DFT code (6 atoms): 58 s on 16 vCPUs (AMD EPYC).", "search for the stack's forms with the learned potentials PET-MAD-XS and PET-MAD, 6 runs (119 to 128 atoms): 451 to 1,524 s each on 16 vCPUs (AMD EPYC, Intel Xeon).", "r²SCAN relaxation of the stack, in our DFT code, 5 runs (125 atoms): 22 to 41 s each on one H200.", "r²SCAN single point of a strained bulk crystal, in our DFT code (6 atoms): 85 s on 16 vCPUs (AMD EPYC).", "search at one count of a lead's atoms with the learned potentials PET-MAD-XS and PET-MAD, 5 runs (128 to 134 atoms): 414 to 1,316 s each on 16 vCPUs (AMD EPYC, Intel Xeon).", "r²SCAN relaxation of the stack, in our DFT code, 16 runs (128 to 134 atoms): 24 to 72 s each on one H100.", "r²SCAN single point, in our DFT code, 2 runs (128 atoms): 58 to 64 s each on one H100.", "r²SCAN relaxation of one of the parted halves, in our DFT code (55 atoms): 13 s on one H200.", "r²SCAN single point, in our DFT code, 3 runs (55 to 125 atoms): 29 to 53 s each on one H200.", "PBEsol relaxation of a bulk crystal, in our DFT code (1 atoms): 6 s on 8 vCPUs (AMD EPYC).", "PBEsol relaxation of a bulk crystal, in our DFT code (6 atoms): 15 s on 16 vCPUs (AMD EPYC).", "PBEsol single point, in our DFT code (55 atoms): 17 s on one H200.", "RPBE relaxation of a bulk crystal, in our DFT code (1 atoms): 6 s on 8 vCPUs (AMD EPYC).", "RPBE relaxation of a bulk crystal, in our DFT code (6 atoms): 14 s on 16 vCPUs (AMD EPYC).", "RPBE single point, in our DFT code (55 atoms): 22 s on one H200.", "r²SCAN relaxation of one of the parted halves, in our DFT code (64 atoms): 12 s on one H100.", "r²SCAN single point, in our DFT code (64 atoms): 337 s on 16 vCPUs (AMD EPYC).", "PBEsol single point, in our DFT code (64 atoms): 142 s on 16 vCPUs (AMD EPYC).", "RPBE single point, in our DFT code (64 atoms): 159 s on 16 vCPUs (AMD EPYC).", "PBEsol single point, in our DFT code, 2 runs (125 to 128 atoms): 28 to 31 s each on one H100.", "RPBE single point, in our DFT code, 2 runs (125 to 128 atoms): 34 to 39 s each on one H100.", "PBEsol single point of a strained bulk crystal, in our DFT code (6 atoms): 52 s on 16 vCPUs (AMD EPYC).", "RPBE single point of a strained bulk crystal, in our DFT code (6 atoms): 51 s on 16 vCPUs (AMD EPYC).", "r²SCAN transmission in our DFT code, 3 runs (240 to 243 atoms): 99 to 116 s each on one H100.", "PBEsol transmission in our DFT code, 2 runs (240 to 243 atoms): 79 to 87 s each on one H100.", "LAK transmission in our DFT code, 2 runs (240 to 243 atoms): 146 to 152 s each on one H100.", "r²SCAN single point, in our DFT code, 2 runs (125 atoms): 619 to 991 s each on 32 vCPUs (AMD EPYC, Intel Xeon)."]}